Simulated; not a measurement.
{"formula": "CaRh2P2", "space_group": "I4/mmm", "property": "surface energy and work function", "of": {"face": "(1 0 1)", "termination": "P, with Rh at 0.50 Å beneath it as cut"}, "method": {"name": "r²SCAN on a slab", "program": "dft", "known_error": "In our r²SCAN tests, work functions were 0.2 eV too low on average and up to 0.7 (37 faces of 16 crystals), and five elements' mean surface energies within 21% of measurement; compounds' are untested."}, "notes": ["The surface stress is rough: in our test on one face of a metal, it went from 0.8 to 1.9 N/m with the mesh and the thickness.", "The cut breaks 19.0 Ca–P (3.05 Å), 9.5 Rh–P (2.39 Å), 9.5 Rh–Rh (2.83 Å) and 4.8 P–P (2.24 Å) bonds per nm², for the two new faces together.", "The slab is bare and stoichiometric. A learned potential (PET-OMat) chose its cut and starting positions, from which r²SCAN relaxed it. A reconstruction may have been missed, and no other thickness was tried.", "The remaining notes are on the crystal's structure and ground state.", "A real form can lie above another if it is made at high pressure or temperature. DFT can also misrank two forms, as r²SCAN puts rutile above anatase, and hcp Co above bcc."], "structure": {"cell": {"a": 4.009, "c": 9.684}, "sites": [["Ca", "2a", 0, 0, 0], ["Rh", "4d", 0, 0.5, 0.25], ["P", "4e", 0, 0, 0.3843]], "relaxed_in": "r²SCAN", "starting_structure": "a calculated one from the Materials Project", "slab": {"atoms": 20, "thickness_A": 14.8, "surface_cell": {"a": 4.01, "b": 5.61, "gamma": 110.9}}}, "values": {"surface_energy_J_per_m2": 0.98, "work_function_eV": 4.64, "tensile_surface_stress_averaged_over_directions_N_per_m": -0.3, "outer_atoms_move_out_from_slab_middle_A": {"P": 0.04}}, "ground_state": {"method": "r²SCAN", "program": "dft", "energy_above_hull_meV_per_atom": 32, "magnetic_order": "none"}, "notes_on_the_results": {"notes": ["The remaining notes are on the crystal's structure and ground state.", "The crystal lies 32 meV per atom above another structure of this formula, one built by analogy with a form of CaIr₂P₂, in space group P3_221."]}, "run_times": {"this_property": ["The learned potential PET-OMat, first guess at the structure, which DFT may not use (5 atoms): 12 s on 4 vCPUs (AMD EPYC).", "The learned potential PET-OMat, screening and relaxations of candidate slabs, 3 runs (at most 112 atoms): from 31 s (1 face) to 89 s (12 faces) on 16 vCPUs (AMD EPYC), summing to 2.7 min.", "r²SCAN relaxation in a fixed cell, 4 runs (cell with vacuum, 5 steps): from 15 s (15 atoms, 81 k-points) to 48 s (30 atoms, 45 k-points) on 16 vCPUs (AMD EPYC), summing to 1.9 min.", "r²SCAN single point, 4 runs: from 18 s (10 atoms, 1,372 k-points) to 85 s (30 atoms, 98 k-points, cell with vacuum) on 16 vCPUs (AMD EPYC), summing to 2.9 min.", "r²SCAN single point, 4 runs: from 12 s (5 atoms, 14×14×14 k-mesh) to 43 s (5 atoms, 2,548 k-points) on 4 vCPUs (AMD EPYC), summing to 2.2 min.", "Together these used 2.2 vCPU-hours.", "These runs were for 4 cuts of its faces together."]}}